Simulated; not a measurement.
{"property": "core-level binding energies and their shifts (XPS)", "surface": "bare Rh(111)", "species": "HBr (hydrogen bromide), adsorbed whole. Its Br is bonded to 1 Rh of the surface.", "structure_from": "r²SCAN+rVV10 in our DFT code relaxed it, after a search with a learned potential. It's the lowest structure found in which the adsorbate stays whole, but the search also met a lower product of a reaction. In that functional it lies at -0.57 eV from the clean slab and the free adsorbate.", "series": ["Core levels after adsorption of the hydrides of Ge, As, Se and Br on bare Rh(111), changing the element", "Core levels after adsorption of the hydrogen halides on bare Rh(111), changing the halogen", "Core levels after adsorption of HBr on the close-packed faces of bare metals, changing the metal"], "slab": "The slab was cut from the bulk crystal, with 4 atomic layers. The lowest 2 are held at the bulk's places. Here its cell has 64 Rh, Br and H in all, on 0.99 nm², which makes 1.01 of the added species per nm².", "definition": "A binding energy is the energy that takes one electron out of that atom's core shell, with the other electrons relaxed and the nuclei held, as in the main line of an X-ray photoelectron spectrum (XPS). It counts from the Fermi level. For a shift from a gas, the clean face's work function is added. A shift is this line less the other, so that a positive one is a higher binding energy. Its initial-state part is the change in the depth of the shell's Kohn–Sham level without a hole, and its final-state part is the rest, which is negative where the hole is better screened. Satellites, multiplets and vibrations are left out.", "method": "Plane-wave PAW DFT in VASP 6.6.1, in r²SCAN, RPBE and PBEsol, all on that one structure, with a cutoff of 450 eV, real-space projectors, Gaussian smearing of 0.15 eV, a Γ-centred 3×3 mesh, and the Coulomb kernel cut off across the vacuum. The PAW files are Rh, Br_GW and H. Each energy is the difference of two self-consistent total energies, with and without the hole (ΔSCF). The hole is spherical and has no spin, and the rest of the core is frozen. The runs have no spin. The electron goes to the Fermi level. Our own classical correction, for a charge and its mirror image with the calculated dipole, takes out the repulsion of the hole's periodic images. Charges are Bader's, from critic2, and count the hole's own. They're only a rough guide to a shift, since a hole makes its atom's basin swell, and the border between two atoms of one element moves easily. So a species' gain of Bader electrons overstates what the hole draws from the slab, most of all where its atom is bonded to the surface. A bond here is a distance within about 0.4 Å of the sum of two covalent radii.", "scale": "The calculation gives only differences, so each functional is made to match one measured line of each element, which no shift depends on: Br 3d5/2 at 77.36 eV in HBr gas (as given by Beach, 1985); Rh 3d5/2 at 307.2 eV from the Fermi level in rhodium (as given by the X-Ray Data Booklet).", "known_errors": "Our lab check was on faces of metals, clean and with atoms or small molecules. r²SCAN missed 19 measured shifts of the substrate's own top atoms by 0.07 eV on average, or 20% of their mean size (RPBE by 0.06 eV and PBEsol by 0.06 eV), and by 0.1 at most, and had the right sign in 15 of the 15 of 0.2 eV or more. It missed 34 binding energies by 0.20 eV on average, or 0.05% (RPBE by 0.26 eV and PBEsol by 0.27 eV), and by 0.7 at most. In a change of those from one species or surface to another it missed by 0.29 eV, or 23% of the changes' mean size. That met our own marks. On the molecules by which we chose the PAW files, r²SCAN's shifts differed on average from those of all-electron PySCF, whose whole core relaxes, by 0.08 eV for Br (3%; 4 molecules; 0.01 eV in the final-state part alone). No all-electron calculation has tested the frozen core of Rh. In tests on Al, Cu or Ru, a line moved by 0.02 eV on average and 0.07 at most with the holes twice as far apart, at the same coverage (6 holes, in PBEsol); by 0.01 eV on average and 0.02 at most with a finer k-mesh (6 holes, in PBEsol); by 0.04 eV on average and 0.14 at most with a cutoff of 600 eV and exact projectors (6 holes, in r²SCAN). At the top of a tall species the holes' distance moved one by 0.11 eV. No thicker slab of a metal was tested. No shift of a surface species from a free molecule was checked against measurements, and such a one also has the error of the face's vacuum level. The lines are for this coverage, and include the field of the species in the other cells. In three PBEsol tests outside metals, a quarter of the coverage moved a line by 0.14 to 0.37 eV, or 14 to 27% of the species' change to the vacuum level. A line also depends on its structure: bonds 0.02 Å shorter moved one molecule's Hf 4f by 0.22 eV.", "substrate": {"about": "Its own lines are of a hole in a supercell of 64 atoms of the bulk crystal, at the slab's calculated lattice. The scales' crystals have lattices of their own, so even a pure metal's line can differ a little from the one that sets its scale.", "binding_energy_eV": {"Rh 3d5/2": {"r²SCAN": 307.22, "RPBE": 307.22, "PBEsol": 307.22}}, "clean_face's_work_function_eV": {"r²SCAN": 5.14, "RPBE": 4.97, "PBEsol": 5.29}, "work_function_with_the_species_in_r²SCAN_eV": 4.59}, "lines": [{"line": "Br 3d5/2", "atom": "Br1", "which_is": "Br in HBr, bonded to H, and to Rh of the surface", "atoms_like_it_with_itself": 1, "bond_lengths_ang": {"H": [1.44], "surface Rh": [2.57]}, "height_over_the_clean_face's_outermost_heavy_atom_ang": 2.7, "binding_energy_eV": {"r²SCAN": 70.56, "RPBE": 70.52, "PBEsol": 70.43}, "shifts": [{"from": "free HBr's Br bonded to H", "eV": {"r²SCAN": -1.67, "RPBE": -1.87, "PBEsol": -1.64}, "initial-state_part_in_r²SCAN_eV": 1.84, "final-state_part_in_r²SCAN_eV": -3.51}], "in_r²SCAN": {"bader_charge_without_and_with_the_hole_e": [-0.07, 0.23], "species'_gain_of_bader_electrons_with_the_hole": 0.65, "correction_for_the_hole's_images_already_included_eV": -0.02}}, {"line": "Rh 3d5/2", "atom": "Rh2", "which_is": "surface Rh bonded to 9 Rh, and to Br of the species", "atoms_like_it_with_itself": 1, "bond_lengths_ang": {"Rh": "2.70 to 2.70", "species Br": [2.57]}, "height_over_the_clean_face's_outermost_heavy_atom_ang": 0.1, "binding_energy_eV": {"r²SCAN": 306.94, "RPBE": 306.92, "PBEsol": 306.93}, "shifts": [{"from": "the substrate's own line", "eV": {"r²SCAN": -0.28, "RPBE": -0.3, "PBEsol": -0.29}, "initial-state_part_in_r²SCAN_eV": -0.38, "final-state_part_in_r²SCAN_eV": 0.1}], "in_r²SCAN": {"bader_charge_without_and_with_the_hole_e": [0.0, -0.11], "correction_for_the_hole's_images_already_included_eV": 0.0}}], "agreement_of_the_functionals": {"shifts_whose_sign_they_agree_on": 2, "shifts_whose_sign_they_disagree_on": 0, "their_mean_span": "0.12 eV, or 13% of the shifts' mean size"}, "clean_face's_top_atoms'_binding_energies_in_r²SCAN_eV": ["Rh bonded to 9 Rh, 0.0 Å deep: 306.79", "Rh bonded to 12 Rh, 2.2 Å deep: 307.41"], "structure": {"about": "In Å, with z along the outward normal. The atoms with lines are numbered, and the rest of the species and the slab's nearest atoms follow.", "cell_ang": [[10.714, 0.0, 0.0], [-5.357, 9.279, 0.0], [0.0, 0.0, 20.0]], "atoms": ["Br1 0.00 0.00 0.00", "Rh2 0.02 -0.02 -2.57", "H 0.71 1.24 0.16", "Rh -1.31 0.75 -4.79", "Rh 0.02 -1.56 -4.79", "Rh 1.36 0.75 -4.79", "Rh -1.33 2.32 -2.65", "Rh 1.37 -2.36 -2.65", "Rh 2.72 -0.02 -2.65", "Rh 1.37 2.31 -2.66", "Rh -2.68 -0.02 -2.65", "Rh -1.33 -2.36 -2.65"]}, "run_times": ["the ground state of a slab in VASP, in PBEsol and then RPBE and then r²SCAN (66 atoms): 2,266 s on 16 vCPUs (AMD EPYC).", "a core hole of a slab in VASP, in PBEsol and then RPBE and then r²SCAN, 2 runs (66 atoms): 2,072 to 2,546 s each on 16 vCPUs (AMD EPYC)."]}